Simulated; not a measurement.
{"formula": "Ag2Mg2TeO6", "space_group": "C2/m", "property": "lattice thermal conductivity", "of": {"temperature_K": 300}, "method": {"name": "the phonons' Boltzmann equation with three-phonon, four-phonon and isotope scattering, and wave-like tunnelling between branches, on forces from r²SCAN", "program": "The DFT code, phono3py 4.13 and FourPhonon 1.3, with our own scripts for the force constants", "known_error": "In our test of r²SCAN near 300 K on 44 crystals that are bonded in three dimensions, it lay typically 13% above single crystals' measured values and 50% above polycrystals', and one in ten was off by a factor of 2."}, "notes": ["The conductivity is a mean over directions, for the perfect lattice as it is at 0 K, whether or not that survives to this temperature.", "The force constants were fitted to the forces in 128 randomly displaced supercells, with Born charges found by perturbation theory with r²SCAN.", "The strongest bonds set the cubic forces' share, which says little of a loosely held atom.", "The carriers' medians are weighted by the heat that each mode carries, and that of the free path needn't be the product of the other two. These medians follow whichever modes still carry the heat, so more scattering can raise them.", "Branches are counted from the lowest at each wavevector.", "The phonons' mesh has 810 wavevectors, and a listed mode's share of the heat is that of all its equivalent wavevectors together. The modes nearest Γ also stand for the longer waves that the mesh misses, so their shares, and those of the lowest frequencies, depend on the mesh.", "Tunnelling between branches is in the conductivity, and is left out of the shares of the heat and of the medians.", "The crystal is taken as perfectly ordered, and any mixing of its elements on one kind of site, as in a solid solution, would usually lower the conductivity, and greatly if their masses differ widely.", "An element's sites are numbered in the order in which the structure lists them.", "Wavevectors q are in the reciprocal axes of the conventional cell.", "The values leave out spin–orbit coupling.", "The remaining notes are on the crystal's structure and ground state.", "r²SCAN puts Cu's and Ag's filled d levels too high, so such a compound's gap is typically 0.8 to 1.5 eV too narrow, and can close."], "caution": "Some of these results are doubtful; see the notes after them.", "structure": {"cell": {"a": 5.293, "b": 9.196, "c": 6.321, "beta": 99.27}, "sites": [["Ag", "4g", 0, 0.1628, 0], ["Mg", "4h", 0, 0.3368, 0.5], ["Te", "2c", 0, 0, 0.5], ["O", "4i", 0.3354, 0, 0.6591], ["O", "8j", 0.1211, 0.1581, 0.3338]], "relaxed_in": "r²SCAN", "starting_structure": "a calculated one from the Alexandria database"}, "values": {"conductivity_W_per_m_K": 12, "conductivity_by_axis_W_per_m_K": {"a": 9.6, "b": 9.5, "c": 17}, "principal_conductivities_W_per_m_K": [9.5, 9.6, 18], "isotopically_pure_conductivity_W_per_m_K": 12, "conductivity_in_100_nm_grains_W_per_m_K": 6.8, "conductivity_by_axis_within_one_100_nm_grain_W_per_m_K": {"a": 6.4, "b": 6.2, "c": 7.7}, "frequency_below_which_heat_is_carried_in_100_nm_grains_cm-1": {"50%": 103, "90%": 233}, "percent_of_heat_by_the_lowest_three_branches_in_100_nm_grains": 30, "lattice_thermal_diffusivity_mm2_per_s": 5.4, "isochoric_heat_capacity_MJ_per_m3_K": 2.28, "heat_carriers": {"median_free_path_nm": 60, "median_speed_km_per_s": 3.6, "median_lifetime_ps": 21, "percent_of_heat_capacity_that_carries_half_the_heat": 0.99}, "frequency_below_which_heat_is_carried_cm-1": {"50%": 49, "90%": 163}, "percent_of_heat_by_frequency_cm-1": {"0 to 50": 50, "50 to 100": 18, "100 to 150": 20, "150 to 200": 5, "200 to 250": 2, "250 to 300": 1, "over 300": 4}, "percent_of_heat_by_branch": {"1": 33, "2": 15, "3": 7, "4": 3, "5": 10, "6": 12, "7 to 33": 21}, "modes_that_carry_the_most_heat": [{"branch": 1, "at": "q = (1/9, 0, 0)", "equivalent_wavevectors": 2, "frequency_cm-1": 13, "speed_km_per_s": 5.6, "lifetime_ps": 270, "percent_of_heat": 9.2}, {"branch": 2, "at": "q = (1/9, 0, −1/9)", "equivalent_wavevectors": 2, "frequency_cm-1": 29, "speed_km_per_s": 6.2, "lifetime_ps": 100, "percent_of_heat": 4.0}, {"branch": 1, "at": "q = (1/9, 1/5, 0)", "equivalent_wavevectors": 4, "frequency_cm-1": 17, "speed_km_per_s": 4.3, "lifetime_ps": 110, "percent_of_heat": 3.6}, {"branch": 1, "at": "q = (1/9, 1/5, −1/9)", "equivalent_wavevectors": 4, "frequency_cm-1": 30, "speed_km_per_s": 4.7, "lifetime_ps": 55, "percent_of_heat": 2.1}, {"branch": 1, "at": "q = (2/9, 1/5, −1/9)", "equivalent_wavevectors": 4, "frequency_cm-1": 28, "speed_km_per_s": 4.0, "lifetime_ps": 68, "percent_of_heat": 1.5}, {"branch": 3, "at": "q = (0, 0, 1/9)", "equivalent_wavevectors": 2, "frequency_cm-1": 39, "speed_km_per_s": 6.6, "lifetime_ps": 38, "percent_of_heat": 1.4}, {"branch": 1, "at": "q = (2/9, 0, −1/9)", "equivalent_wavevectors": 2, "frequency_cm-1": 25, "speed_km_per_s": 4.5, "lifetime_ps": 90, "percent_of_heat": 1.3}, {"branch": 1, "at": "q = (2/9, 1/5, 0)", "equivalent_wavevectors": 4, "frequency_cm-1": 30, "speed_km_per_s": 4.2, "lifetime_ps": 52, "percent_of_heat": 1.3}], "heat_capacity_weighted_anharmonic_linewidth_percent_of_frequency": 2.5, "that_linewidth_without_four_phonon_scattering_percent": 1.2, "cubic_forces_at_classical_thermal_displacements_percent_of_harmonic": 15, "four_phonon_percent_of_heat_carrying_phonons_scattering": 15, "tunnelling_percent_of_conductivity": 2}, "ground_state": {"method": "r²SCAN", "program": "dft", "energy_above_hull_meV_per_atom": 17, "magnetic_order": "none"}, "notes_on_the_results": {"notes": ["The direction of the lowest principal value lies along b.", "The conductivity would be 32% higher without four-phonon scattering, and 1% lower in the relaxation-time approximation. The rise without four-phonon scattering is more than those collisions' share suggests, partly since it rests on modes with little other scattering, which are sampled coarsely.", "Our own correction for the longest sound waves, which phono3py's mesh samples poorly, gives 13% of the conductivity.", "The grains' walls are taken to scatter every phonon. The conductivity in grains includes 0.24 W/(m K) of tunnelling, which was calculated again with the walls' scattering added to the modes' widths. The values by axis within one grain include tunnelling.", "By the fitted force constants, the lowest optical mode at Γ is 67 cm⁻¹, moving the atoms mostly along a, with 99% of its kinetic energy on Ag; and the lowest mode of the waves that double the cell, at q = (0, 0, 1/2), is 22 cm⁻¹, moving the atoms mostly along a, with 48% of its kinetic energy on Te, 34% on O (22% on O2 and 12% on O1) and 18% on Mg. Under 40 cm⁻¹ the fit can be off by tens of cm⁻¹, and can hide a weak instability. A mode can be low because its atoms are heavy, so these shares needn't show which atom is held most loosely.", "In its harmonic spectrum, by frozen waves, a mode at Γ or on the zone's boundary is too soft, beside the calculation's noise, to be sure of its frequency or that it's real."]}, "run_times": {"this_property": ["Drawing of randomly displaced supercells: 2 s on 4 vCPUs (AMD EPYC).", "r²SCAN single point, 62 runs: from 8 s (55 atoms, 2×2×2 k-mesh) to 21 s (55 atoms, 18 k-points) on 16 vCPUs, summing to 12 min.", "r²SCAN single point, 70 runs: from 15 s (33 atoms, 9 k-points) to 67 s (55 atoms, 6 k-points) on 4 vCPUs (AMD EPYC), summing to 32 min.", "r²SCAN DFPT permittivity and Born charges with their ground state (11 atoms, 100 k-points, further k-points of its own for the field's response): 36 s on 16 vCPUs (AMD EPYC).", "phono3py and FourPhonon, phonon Boltzmann transport with three-phonon scattering and randomly sampled four-phonon processes, after a fit of force constants to given forces (11 atoms, 810 three-phonon q-points): 5.8 min on 16 vCPUs (AMD EPYC).", "Together these used 7.1 vCPU-hours."]}}